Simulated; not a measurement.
{"property": "hyperfine couplings of a paramagnetic defect, as ESR and ENDOR would see them", "host": "SiGe, ordered as zinc blende (the real alloy is random)", "formula": "SiGe", "defect": "an interstitial C", "symbol": "C_i", "charge": -1, "spin_S": "1/2", "method": "Every coupling is calculated by DFT, and not measured, in the plane-wave PAW program VASP 6.6.1 (a patched build), with the tensors as in Szász, Hornos, Marsman and Gali (Phys. Rev. B 88, 075202). Each is under its method's name: the screened hybrid HSE06; DD-PBE0, an unscreened hybrid with a share of 1/ε∞ = 0.081 of exact exchange (with ε∞ from HSE06 in our DFT code); the meta-GGA r²SCAN; or the GGA PBEsol. With less exact exchange a trapped carrier tends to spread further. The cell has 216 sites, on r²SCAN's lattice from our DFT code, with the Γ point alone, a cutoff of 400 eV and the PAW files C, Ge_GW and Si_GW. The starting structure and the spin came from an earlier search over sites, shapes and spins, in r²SCAN and HSE06 in our DFT code. HSE06 relaxed it at that spin, aiming at forces under 0.05 eV/Å. Each method was then made self-consistent at that one structure and spin, from HSE06's orbitals. To show the one k-point's error, which is probably smaller in the hybrids, PBEsol was also run on a 2×2×2 Monkhorst–Pack mesh. The contact term includes VASP's perturbative term for the core's polarisation at C, which VASP finds with a GGA's potential in every method. It leaves out the frozen core's polarisation at Ge and Si. No quadrupole coupling is given for Ge, as the field gradient there depends too much on the PAW file or on spin–orbit coupling. The calculation is scalar-relativistic, with no spin–orbit coupling, and so has no g shift and no orbital term. It has no vibrations either. Nuclear spins, moments and abundances are from EasySpin's table, after Stone (IAEA INDC(NDS)-0658 and 0650).", "lab_check": "For nuclei other than transition-metal guests' own, the method passed its check against 73 measured couplings of 45 centres: HSE06's median error in a coupling's size was 7%, with 65 within 30%. DD-PBE0's was 7%, r²SCAN's 10% and PBEsol's 19%. HSE06's median error in 16 measured quadrupole couplings' sizes was 8%, and 58 of 71 centres had the point group of their source's model. Signs weren't checked, and many of the measured values were read from abstracts or from others' tables. Another 8 measured centres have no finished calculation.", "known_error": "In tests in HSE06 on a few centres, the largest coupling of the atom with the most spin changed by up to 7% in a cell twice as large (5 centres, in SiC, AlN, Si₃N₄ and HfO₂), by up to 3% with a higher cutoff and finer grids (9 centres), and by under 1% when relaxed further (10). In the first two of those tests, weaker couplings changed by up to 11% and 6%. All of those were at the Γ point. For five more centres in smaller cells of InGaZnO₄, In₂O₃ and ZnO, three of them at a mean-value point, the higher cutoff and finer grids changed none by over 4%. In narrower gaps the spin reaches further, and the errors are larger: for Se⁺ in Si, in PBEsol, 512 sites on a mesh changed the nearest Si's coupling by about 20%, and a weaker one by over a factor of two. Each PAW file was tested on a few small radicals or free ions, against all-electron X2C in PySCF in the same functional, with the coupling's operator by our own code. Each isotope below has VASP's error in a for the worst test with s-like spin, and for the worst with pure p or d spin, whose a comes from polarisation alone, where there was such a test. Those errors are percentages of the all-electron HSE06 value, and a positive one lies on the side away from zero. With p or d spin, much of r²SCAN's and PBEsol's difference from HSE06 in a is this error in the core's treatment, so b and the atoms' spins compare the functionals more fairly. The field gradients weren't tested in that way. Quadrupole couplings of B, Zn, Ga, Ge and In may be somewhat off. Searching 47 defects again, with three times the random moves, found a state that was over 0.1 eV lower at 5 of their 154 stable charges (3%), all in oxides.", "definitions": "Couplings are for H = S·A·I, with the state's whole spin S, and include the sign of the isotope's magnetic moment. The isotropic part a is the contact term. The axial part b is half of the dipolar principal value of largest size, so an axial tensor has a + 2b along its axis and a − b across it. At g = 2, 28.0 MHz splits a line by 1 mT. Vzz is the electric field gradient's principal value of largest size, and η is |Vxx − Vyy|/|Vzz|. In the methods other than HSE06, b and Vzz are from the principal values whose axes lie nearest to HSE06's. An atom's spin is the net spin, in electrons, of all the space that is nearer to it than to any other atom, so a vacancy's is shared among its neighbours. The parts by angular momentum are those within its PAW sphere, which misses much of a diffuse orbital and can take in some of a neighbour's. Places are in Å from the defect's middle. They and the axes are in the Cartesian frame of the primitive cell below. A small v is a vacancy.", "structure_in_HSE06": {"in_words": "One C lies between the sites, with 2 Si at 1.78 Å and 1 Ge at 1.88 Å.", "atoms_as_element_x_y_z_spin": ["C 0.00 0.00 0.00 0.02", "Si 0.49 -1.22 -1.20 0.02", "Si 0.54 1.19 1.21 0.02", "Ge -1.86 0.18 0.20 0.43", "Ge 1.75 -0.01 -2.80 0.01", "Ge 1.75 -2.82 0.01 0.01", "Ge 1.77 2.82 0.00 0.01", "Ge 1.76 -0.02 2.84 0.01"]}, "spin_on_all_atoms_by_element": {"HSE06": {"C": 0.02, "Ge": 0.69, "Si": 0.29}, "DD-PBE0": {"C": 0.02, "Ge": 0.66, "Si": 0.32}, "r²SCAN": {"C": 0.02, "Ge": 0.67, "Si": 0.31}, "PBEsol": {"C": 0.01, "Ge": 0.62, "Si": 0.36}, "PBEsol on the mesh": {"C": 0.02, "Ge": 0.63, "Si": 0.35}}, "isotopes": {"¹³C": {"I": "1/2", "γ/2π_MHz/T": 10.708, "natural_abundance_percent": 1.07, "tests_on_radicals": {"with s-like spin": {"all_electron_a_in_HSE06_MHz": 288, "VASP's_error_percent": {"HSE06": 1, "r²SCAN": 9, "PBEsol": 5}}, "with pure p spin": {"all_electron_a_in_HSE06_MHz": 83.2, "VASP's_error_percent": {"HSE06": 5, "r²SCAN": 40, "PBEsol": 19}}, "VASP's_error_in_b_in_HSE06_percent": 3}}, "⁷³Ge": {"I": "9/2", "γ/2π_MHz/T": -1.49, "Q_barn": -0.19, "natural_abundance_percent": 7.73, "tests_on_radicals": {"with s-like spin": {"all_electron_a_in_HSE06_MHz": -209, "VASP's_error_percent": {"HSE06": 1, "r²SCAN": -2, "PBEsol": 1}}, "with pure p spin": {"all_electron_a_in_HSE06_MHz": -60.2, "VASP's_error_percent": {"HSE06": -3, "r²SCAN": -14, "PBEsol": 0}}, "VASP's_error_in_b_in_HSE06_percent": 1}}, "²⁹Si": {"I": "1/2", "γ/2π_MHz/T": -8.465, "natural_abundance_percent": 4.6832, "tests_on_radicals": {"with s-like spin": {"all_electron_a_in_HSE06_MHz": -416, "VASP's_error_percent": {"HSE06": 1, "r²SCAN": -5, "PBEsol": 2}}, "with pure p spin": {"all_electron_a_in_HSE06_MHz": -145, "VASP's_error_percent": {"HSE06": 3, "r²SCAN": -15, "PBEsol": 8}}, "VASP's_error_in_b_in_HSE06_percent": -1}}}, "about_the_shells": "No symmetry was imposed on the runs. The approximate point group has those of the crystal's operations that keep the nearby atoms within 0.07 Å (0.2 Å in a flexible network, if its bonds match), and the main spins and their couplings within 15%, in HSE06 or on a mesh if one was run. Spins and tensors are averaged over it, since the supercell and its k-point often have less symmetry than the defect. Where they split like nuclei by more than that, the group found is too low. A shell is the nuclei of one element that lie about as far from the defect's middle and whose principal values match within about 5% of the largest, by symmetry or by chance. Its values are their mean, and its place, neighbours and axis are those of one of them. Only the defect's own atoms, those with the most spin and the most strongly coupled are given, and none that lies nearly as close to the defect's image in the next cell. The values are for one frozen structure, whose spin can be gathered on fewer atoms than ESR finds. A real centre that hops or tunnels between like distortions shows their average, and one on another of the host's sites may differ.", "approximate_point_group": "Cs", "shells": [{"nucleus": "¹³C", "count": 1, "role": "the defect's own", "caution": "Some of these results are doubtful; see the notes after them.", "place_Å": "0.00 0.00 0.00", "from_the_nearest_atom_with_the_most_spin_Å": 1.88, "neighbours": "2 Si at 1.78 Å and 1 Ge at 1.88 Å", "spin_on_each_atom": {"HSE06": 0.017, "DD-PBE0": 0.016, "r²SCAN": 0.02, "PBEsol": 0.014, "PBEsol on the mesh": 0.022}, "spin_in_its_sphere_in_HSE06": {"s": 0.001, "p": 0.006}, "isotropic_a_MHz": {"HSE06": 2.72, "DD-PBE0": 2.47, "r²SCAN": 7.9, "PBEsol": 1.66, "PBEsol on the mesh": 3.86}, "core's_part_of_a_in_HSE06_MHz": -1.3, "axial_b_MHz": {"HSE06": 2.44, "DD-PBE0": 2.06, "r²SCAN": 2.36, "PBEsol": 1.5, "PBEsol on the mesh": 2.35}, "principal_values_in_HSE06_MHz": [7.6, 0.43, 0.13], "axis_of_b_in_HSE06": "-0.19 0.69 0.69", "notes_on_the_results": {"caution": ["Between the one k-point and the mesh, PBEsol differs by over a third in this shell's largest hyperfine coupling, so every method is rough there."]}}, {"nucleus": "⁷³Ge", "count": 1, "role": "the one with the most spin in HSE06", "place_Å": "-1.86 0.18 0.20", "neighbours": "1 C at 1.88 Å and 2 Si at 2.32 Å", "spin_on_each_atom": {"HSE06": 0.431, "DD-PBE0": 0.376, "r²SCAN": 0.415, "PBEsol": 0.308, "PBEsol on the mesh": 0.34}, "spin_in_its_sphere_in_HSE06": {"s": 0.019, "p": 0.205, "d": 0.001}, "isotropic_a_MHz": {"HSE06": -50.9, "DD-PBE0": -37.6, "r²SCAN": -48.5, "PBEsol": -29.8, "PBEsol on the mesh": -36.2}, "axial_b_MHz": {"HSE06": -21.7, "DD-PBE0": -19.2, "r²SCAN": -21.6, "PBEsol": -16.0, "PBEsol on the mesh": -17.5}, "principal_values_in_HSE06_MHz": [-94.2, -29.4, -29.0], "axis_of_b_in_HSE06": "0.00 0.71 0.71"}, {"nucleus": "²⁹Si", "count": 1, "place_Å": "0.25 4.06 4.07", "from_the_nearest_atom_with_the_most_spin_Å": 5.86, "neighbours": "4 Ge at 2.40 to 2.49 Å", "spin_on_each_atom": {"HSE06": 0.047, "DD-PBE0": 0.047, "r²SCAN": 0.052, "PBEsol": 0.045, "PBEsol on the mesh": 0.045}, "spin_in_its_sphere_in_HSE06": {"s": 0.008, "p": 0.015}, "isotropic_a_MHz": {"HSE06": -76.0, "DD-PBE0": -73.0, "r²SCAN": -80.8, "PBEsol": -67.6, "PBEsol on the mesh": -89.4}, "axial_b_MHz": {"HSE06": -4.67, "DD-PBE0": -4.63, "r²SCAN": -5.06, "PBEsol": -4.45, "PBEsol on the mesh": -4.04}, "principal_values_in_HSE06_MHz": [-85.3, -71.5, -71.1], "axis_of_b_in_HSE06": "0.58 0.58 0.58"}, {"nucleus": "²⁹Si", "count": 1, "place_Å": "0.49 -1.22 -1.20", "from_the_nearest_atom_with_the_most_spin_Å": 3.07, "neighbours": "1 C at 1.78 Å and 3 Ge at 2.37 to 2.49 Å", "spin_on_each_atom": {"HSE06": 0.016, "DD-PBE0": 0.017, "r²SCAN": 0.017, "PBEsol": 0.017, "PBEsol on the mesh": 0.017}, "spin_in_its_sphere_in_HSE06": {"s": 0.008, "p": 0.003, "d": 0.002}, "isotropic_a_MHz": {"HSE06": -70.7, "DD-PBE0": -70.5, "r²SCAN": -72.9, "PBEsol": -68.4, "PBEsol on the mesh": -62.0}, "axial_b_MHz": {"HSE06": -1.28, "DD-PBE0": -1.1, "r²SCAN": -1.23, "PBEsol": -0.89, "PBEsol on the mesh": -1.27}, "principal_values_in_HSE06_MHz": [-73.3, -69.8, -69.1], "axis_of_b_in_HSE06": "-0.43 0.64 0.64"}, {"nucleus": "²⁹Si", "count": 1, "place_Å": "0.54 1.19 1.21", "from_the_nearest_atom_with_the_most_spin_Å": 2.79, "neighbours": "1 C at 1.78 Å and 3 Ge at 2.37 to 2.51 Å", "spin_on_each_atom": {"HSE06": 0.016, "DD-PBE0": 0.017, "r²SCAN": 0.013, "PBEsol": 0.017, "PBEsol on the mesh": 0.019}, "spin_in_its_sphere_in_HSE06": {"s": 0.005, "p": -0.003, "d": 0.004}, "isotropic_a_MHz": {"HSE06": -47.4, "DD-PBE0": -46.6, "r²SCAN": -46.1, "PBEsol": -45.5, "PBEsol on the mesh": -35.5}, "axial_b_MHz": {"HSE06": -0.85, "DD-PBE0": -0.65, "r²SCAN": -1.15, "PBEsol": -0.4, "PBEsol on the mesh": -0.45}, "principal_values_in_HSE06_MHz": [-49.1, -47.2, -46.0], "axis_of_b_in_HSE06": "0.03 0.71 0.71"}, {"nucleus": "⁷³Ge", "count": 1, "place_Å": "-1.06 2.56 2.58", "from_the_nearest_atom_with_the_most_spin_Å": 3.45, "neighbours": "4 Si at 2.42 to 2.51 Å", "spin_on_each_atom": {"HSE06": 0.033, "DD-PBE0": 0.033, "r²SCAN": 0.028, "PBEsol": 0.032, "PBEsol on the mesh": 0.036}, "spin_in_its_sphere_in_HSE06": {"s": 0.009, "p": -0.004, "d": 0.005}, "isotropic_a_MHz": {"HSE06": -37.2, "DD-PBE0": -36.0, "r²SCAN": -37.5, "PBEsol": -33.0, "PBEsol on the mesh": -34.5}, "axial_b_MHz": {"HSE06": 1.05, "DD-PBE0": 0.75, "r²SCAN": 1.22, "PBEsol": 0.44, "PBEsol on the mesh": 0.48}, "principal_values_in_HSE06_MHz": [-38.9, -37.6, -35.1], "axis_of_b_in_HSE06": "0.38 0.66 0.66"}, {"nucleus": "²⁹Si", "count": 4, "place_Å": "-5.34 -4.22 1.41", "from_the_nearest_atom_with_the_most_spin_Å": 5.74, "neighbours": "4 Ge at 2.38 to 2.40 Å", "spin_on_each_atom": {"HSE06": 0.015, "DD-PBE0": 0.015, "r²SCAN": 0.015, "PBEsol": 0.014, "PBEsol on the mesh": 0.015}, "spin_in_its_sphere_in_HSE06": {"s": 0.002, "p": 0.004}, "isotropic_a_MHz": {"HSE06": -20.9, "DD-PBE0": -21.1, "r²SCAN": -21.5, "PBEsol": -20.5, "PBEsol on the mesh": -19.6}, "axial_b_MHz": {"HSE06": -1.36, "DD-PBE0": -1.3, "r²SCAN": -1.4, "PBEsol": -1.15, "PBEsol on the mesh": -1.4}, "principal_values_in_HSE06_MHz": [-23.7, -19.7, -19.4], "axis_of_b_in_HSE06": "-0.45 -0.57 0.68"}, {"nucleus": "⁷³Ge", "count": 2, "place_Å": "-3.99 -0.01 -2.83", "from_the_nearest_atom_with_the_most_spin_Å": 3.72, "neighbours": "4 Si at 2.37 to 2.40 Å", "spin_on_each_atom": {"HSE06": 0.027, "DD-PBE0": 0.027, "r²SCAN": 0.026, "PBEsol": 0.025, "PBEsol on the mesh": 0.026}, "spin_in_its_sphere_in_HSE06": {"s": 0.004, "p": 0.009, "d": 0.002}, "isotropic_a_MHz": {"HSE06": -14.1, "DD-PBE0": -12.4, "r²SCAN": -13.4, "PBEsol": -10.1, "PBEsol on the mesh": -12.2}, "axial_b_MHz": {"HSE06": -1.23, "DD-PBE0": -1.19, "r²SCAN": -1.29, "PBEsol": -1.12, "PBEsol on the mesh": -1.11}, "principal_values_in_HSE06_MHz": [-16.6, -13.1, -12.7], "axis_of_b_in_HSE06": "0.57 0.72 0.40"}], "agreement_between_methods": {"about": "Each is against HSE06. The overlap is 1 − Σ|s − s′|/Σ(|s| + |s′|) over all atoms, and is 1 where their spins are the same. The counts and the mean are over the shells above that have a principal value of 5 MHz or more in HSE06, and the mean is of the changes' sizes, in the principal value whose axis lies nearest to that of HSE06's largest.", "DD-PBE0": {"overlap_of_the_atoms'_spins": 0.94, "shells_with_the_same_sign_of_a": "8 of 8", "same_strongest_shell": false, "mean_change_in_the_largest_principal_value_percent": 7}, "r²SCAN": {"overlap_of_the_atoms'_spins": 0.96, "shells_with_the_same_sign_of_a": "8 of 8", "same_strongest_shell": true, "mean_change_in_the_largest_principal_value_percent": 11}, "PBEsol": {"overlap_of_the_atoms'_spins": 0.86, "shells_with_the_same_sign_of_a": "8 of 8", "same_strongest_shell": false, "mean_change_in_the_largest_principal_value_percent": 17}}, "host_crystal": {"space_group": "F-43m", "primitive_cell_Å": ["2.7734 -2.7734 0.0000", "-2.7734 0.0000 -2.7734", "2.7734 2.7734 0.0000"], "supercell_matrix": [[3, 6, 3], [3, 0, 3], [3, 0, -3]], "nearest_image_Å": 16.6}, "run_times": ["a rough start in PBEsol or PBEsol+U, an HSE06 relaxation, and the couplings in HSE06 and then in the three other methods, and in PBEsol on a mesh, in VASP (217 atoms): 6,378 s on 32 vCPUs (Intel Xeon)."]}